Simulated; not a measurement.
{"formula": "Bi2Te3", "space_group": "R-3m", "property": "sound speeds, the Debye temperature, and rough estimates of the thermal conductivity", "method": {"name": "Christoffel's equation for sound, starting from the crystal as relaxed in BLYP", "program": "dft", "in_general": "The elastic constants, from strained cells in the ground state's own method, give the speeds and the Debye temperature. Cahill's model gives the conductivity of a glass, and Slack's formula a rough one for the crystal, with no scattering calculated and the anharmonicity guessed from Poisson's ratio. In our test on 51 measured crystals, with r²SCAN's elastic constants, Slack's was typically off by a factor of 2.6, either way. The ground state's own program gives the stresses. Our own scripts fit the elastic constants to them, and apply the published formulas."}, "caution": "Some of these results are doubtful; see the notes after them.", "values": {"longitudinal_sound_speed_of_a_polycrystal_in_km/s": null, "shear_sound_speed_of_a_polycrystal_in_km/s": null, "Debye_mean_of_the_sound_speeds_in_km/s": null, "highest_sound_speed_in_any_direction_in_km/s": null, "lowest_sound_speed_in_any_direction_in_km/s": null, "acoustic_impedance_of_a_polycrystal_in_MRayl": null, "Debye_temperature_from_the_elastic_constants_in_K": null, "least_lattice_thermal_conductivity_at_300_K_by_Cahill's_model_in_W/(m_K)": null, "lattice_thermal_conductivity_at_300_K_by_Slack's_formula_in_W/(m_K)": null}, "structure": {"cell": {"a": 4.562, "c": 49.289}, "sites": [["Bi", "6c", 0, 0, 0.3762], ["Te", "3a", 0, 0, 0], ["Te", "6c", 0, 0, 0.2558]], "relaxed_in": "BLYP", "starting_structure": "a measured one from the Crystallography Open Database"}, "notes_on_the_results": {"notes": ["Sound, from the elastic constants by the DFT code's BLYP: there are no speeds to give.", "Elastic constants in GPa (atoms relaxed under strains of about 1%, x along a and y in the plane of a and b): C₁₁ = 30.9, C₁₂ = 6.6, C₁₃ = 0.0, C₃₃ = 0.3, C₄₄ = 0.3, C₁₄ = −0.2.", "Hill's mean would give a bulk modulus of 4.3 GPa and a shear modulus of 3.3 GPa. Those may be far off, and don't count as results, since the strain ε₃ costs too little to tell whether the crystal is mechanically stable."], "on_the_method": {"caveats": ["Its layers, chains or molecules are all but unbound in this functional, so its volume probably depends on where the relaxation stopped."]}}, "run_times": {"this_calculation": ["BLYP relaxation in a fixed cell for the elastic constants, 4 runs (5 atoms, 196 k-points): from 10 s to 27 s (both of those: 3 steps) on 16 vCPUs (Intel Xeon), summing to 78 s.", "BLYP relaxation in a fixed cell for the elastic constants (5 atoms, 196 k-points, 3 steps): 16 s on 4 vCPUs (Intel Xeon).", "BLYP single point for the elastic constants (5 atoms, 196 k-points): 5 s on 4 vCPUs (Intel Xeon).", "Together these used 22 vCPU-minutes."]}}